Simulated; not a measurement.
{"formula": "CaCu2Ge2", "space_group": "P4/nmm", "property": "Bader charges", "method": {"name": "r²SCAN, with Bader's analysis of the density", "program": "our DFT code", "known_error": "In our tests on over 100 crystals, our DFT code's and VASP's mean charges of an element differed by 0.01 e in the median, and by about 0.3 e at most, in perchlorates, where our DFT code's match a calculation with all the electrons."}, "notes": ["Sites are numbered by element in the order of the structure's list, and are given only where an element's atoms differ by 0.05 e or more.", "A Bader charge is not an oxidation state: in a salt it's usually smaller, and in an alloy it also counts how the atoms share the space.", "Our own script averages the atoms' charges, and gives any maximum of the density on a bond between two like atoms of a non-metal or metalloid to those atoms.", "Electrons between the atoms, as in an electride, count as an atom's unless the density has a maximum there."], "caution": "The crystal's structure or ground state is in some doubt; see the notes after the results.", "structure": {"origin_choice": 2, "cell": {"a": 4.117, "c": 10.174}, "sites": [["Ca", "2c", 0.25, 0.25, 0.2444], ["Cu", "2a", 0.75, 0.25, 0], ["Cu", "2c", 0.25, 0.25, 0.6347], ["Ge", "2b", 0.75, 0.25, 0.5], ["Ge", "2c", 0.25, 0.25, 0.87]], "relaxed_in": "r²SCAN", "starting_structure": "a calculated one from the Alexandria database"}, "values": {"mean_charges_e": {"Ca": 1.41, "Cu": -0.27, "Ge": -0.44}, "charges_of_unlike_sites_e": {"Cu1": -0.18, "Cu2": -0.36, "Ge1": -0.28, "Ge2": -0.59}, "mean_basin_volumes_Å3": {"Ca": 13.6, "Cu": 15.7, "Ge": 20.6}}, "ground_state": {"method": "r²SCAN", "program": "our DFT code", "energy_above_hull_meV_per_atom": 46, "magnetic_order": "none"}, "notes_on_the_results": {"notes": ["The remaining notes are on the crystal's structure and ground state.", "The crystal lies 46 meV per atom above another structure of this formula, one from the Materials Project in space group I4/mmm."]}, "run_times": {"this_property": ["Our DFT code, r²SCAN single point with Bader charges (10 atoms, 576 k-points): 41 s on 4 vCPUs (Intel Xeon)."]}}